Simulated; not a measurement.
{"formula": "Ti3Ni4Bi4", "space_group": "I-42m", "property": "Bader charges", "method": {"name": "r²SCAN, with Bader's analysis of the density", "program": "our DFT code", "known_error": "In our tests on over 100 crystals, our DFT code's and VASP's mean charges of an element differed by 0.01 e in the median, and by about 0.3 e at most, in perchlorates, where our DFT code's match a calculation with all the electrons."}, "notes": ["Sites are numbered by element in the order of the structure's list, and are given only where an element's atoms differ by 0.05 e or more.", "A Bader charge is not an oxidation state: in a salt it's usually smaller, and in an alloy it also counts how the atoms share the space.", "Our own script averages the atoms' charges, and gives any maximum of the density on a bond between two like atoms of a non-metal or metalloid to those atoms.", "The values leave out spin–orbit coupling.", "The remaining notes are on the crystal's structure and ground state.", "Without spin–orbit coupling, the gap in r²SCAN of a compound of Pb, Bi or Po can be far wider than the real one, as it is in PbTe and Bi₂Te₃."], "structure": {"cell": {"a": 6.024, "c": 11.875}, "sites": [["Ti", "2a", 0, 0, 0], ["Ti", "4d", 0, 0.5, 0.25], ["Ni", "8i", 0.2308, 0.2308, 0.1303], ["Bi", "4c", 0, 0.5, 0], ["Bi", "4e", 0, 0, 0.2702]], "relaxed_in": "r²SCAN", "starting_structure": "a calculated one from the Open Quantum Materials Database"}, "values": {"mean_charges_e": {"Ti": 1.36, "Ni": -0.74, "Bi": -0.28}, "charges_of_unlike_sites_e": {"Bi1": -0.32, "Bi2": -0.24}, "mean_basin_volumes_Å3": {"Ti": 11.5, "Ni": 16.7, "Bi": 28.6}}, "ground_state": {"method": "r²SCAN", "program": "our DFT code", "energy_above_hull_meV_per_atom": 0, "magnetic_order": "none"}, "run_times": {"this_property": ["Our DFT code, r²SCAN single point with Bader charges (11 atoms, 200 k-points): 34 s on 4 vCPUs (AMD EPYC)."]}}